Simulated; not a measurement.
{"formula": "SbSI", "space_group": "Pnma", "property": "the electronic and static permittivities, Born charges and optical vibrations at Γ", "method": {"name": "the dielectric response, starting from the crystal as relaxed in r²SCAN+D4", "program": "our DFT code", "run_in": "r²SCAN+D4", "as_run": ["Our DFT code calculated the response to a field by perturbation theory in r²SCAN, and the vibrations at Γ from displacements in r²SCAN+D4, for the relaxed crystal."], "by_quantity": ["birefringence: r²SCAN, of the electrons alone, at long wavelengths; in size", "electronic permittivity: r²SCAN", "refractive index: r²SCAN, of the electrons alone, at long wavelengths"], "in_general": "Perturbation theory gives the electronic permittivity and, except in most magnets, the Born charges. Where it can't take the ground state's functional, another stands in. Harmonic vibrations give the ions' part. Against measurements, r²SCAN's electronic permittivity was typically 5% off (HSE06's 2%), at worst 31% high or 66% low, and the top frequency 3%. Across 120 crystals, r²SCAN's static permittivity was typically 4% off below 20, and 21% above. Our DFT code gives the electrons' response and force constants. A repeat uses VASP. Our own scripts take slopes where runs give only forces or Berry phases, impose symmetry and sum rules, find the modes, and apply Gonze and Lee's formulas."}, "notes": ["Our DFT code calculated the response to a field by perturbation theory in r²SCAN, and the vibrations at Γ from displacements in r²SCAN+D4, for the relaxed crystal."], "values": {"electronic_permittivity": "8.76 (in r²SCAN)", "static_permittivity": 161.4, "refractive_index": "2.96 (in r²SCAN)", "birefringence": "0.971 (in r²SCAN)", "lowest_optical_vibration_at_Γ_in_cm⁻¹": 23, "highest_vibration_at_Γ_without_the_longitudinal_shift_in_cm⁻¹": 327, "highest_vibration_at_Γ_with_the_longitudinal_shift_in_cm⁻¹": 333}, "structure": {"cell": {"a": 8.712, "b": 4.091, "c": 10.299}, "sites": [["Sb", "4c", 0.114, 0.25, 0.1243], ["S", "4c", 0.3467, 0.25, 0.4567], ["I", "4c", 0.0108, 0.25, 0.6745]], "relaxed_in": "r²SCAN+D4", "starting_structure": "a measured one from the Crystallography Open Database"}, "notes_on_the_results": {"notes": ["Electronic permittivity ε∞, with the ions held: 6.09 along a, 11.83 along b and 8.36 along c, with a mean of 8.76. Well below the gap and above the vibrations, the mean gives a refractive index of 2.960, and the birefringence is 0.971.", "Born charges in e, as means over directions: Sb +4.21 (principal values +1.86, +3.82 and +6.94), S −2.18 (principal values −3.88, −2.01 and −0.67), I −2.03 (principal values −3.07, −2.42 and −0.59).", "Static permittivity, with the ions free and the cell held: 8.06 along a, 459 along b and 16.6 along c, with a mean of 161. Of the 153 that the ions add to the mean, 147 comes from the vibration at 26 cm⁻¹ (kinetic energy 55% Sb and 44% I). The polar vibrations' mean frequency, weighted by what each adds and taken over inverse squares, is 26 cm⁻¹.", "Optical vibrations at Γ, without the longitudinal shift, run from 23 to 327 cm⁻¹, and number 33. The lowest one's kinetic energy is 90% Sb, and the highest one's 80% S and 20% Sb. With the field that a long polar wave brings, the highest frequency in any direction is 333 cm⁻¹."]}, "run_times": {"this_calculation": ["Our DFT code, r²SCAN+D4 finite-difference Γ-point phonons with their ground state (12 atoms, 40 k-points): 71 s on 16 vCPUs (AMD EPYC).", "Our DFT code, r²SCAN DFPT permittivity and Born charges with their ground state (12 atoms, 40 k-points, 672-point k-mesh for the field's response in a reduced basis): 4.2 min on 16 vCPUs (AMD EPYC).", "Together these used 85 vCPU-minutes."]}}